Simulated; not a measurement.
{"formula": "Cu3GaV4O14", "space_group": "P1", "property": "relaxed structure and formation energy", "method": {"name": "r²SCAN+U (U = 3 eV on Cu and 1 eV on V)", "program": "dft", "known_error": "On oxides, oxysalts and halides of mono- and divalent Cu in our tests, each left out of the fit of its elements' energies, it missed measured formation enthalpies by 0.02 eV per atom on average. Its competing phases and elements may have used any of our builds. Put on one zero, their energies agreed within 0.13 meV per atom in nine of ten, but about one magnetic run in fifty ended in another state."}, "notes": ["A learned potential took the relaxation's first steps, and DFT finished it. No distortion of lower symmetry was looked for, except any that an order of spins or orbitals brings, so the crystal may be unstable against one.", "The hull is built from a list of measured and predicted phases of these elements, in the same method. Most of those were relaxed by a learned potential and then loosely by DFT, which in a few left the potential's cell as it was.", "The energies of the metals with a U, and of O₂, F₂ and Cl₂, each have a shift that is fitted to measured formation enthalpies.", "A label such as Cu1 counts that element's sites, in the structure's order.", "The formation energy is relative to Cu's fitted energy, α-Ga, V's fitted energy and O₂'s fitted energy.", "Our list of phases has no other structure of this formula, so none was compared.", "In our tests on ten oxides and oxychlorides of divalent Cu, the gap in r²SCAN with a U missed measured ones by 0.4 eV on average, and was from 1.0 too narrow to 0.4 too wide.", "r²SCAN+U can choose the wrong magnetic order, or give one to a crystal that really has none."], "caution": "Some of these results are doubtful; see the notes after them.", "values": {"formation_energy_eV_per_atom": -1.918, "energy_above_hull_meV_per_atom": 9, "band_gap_eV": 0.13, "gap_is_direct": false, "least_direct_gap_eV": 0.2, "density_g_per_cm3": 3.98, "volume_Å3_per_atom": 13.04, "magnetic_order": "ferromagnetic", "kind_of_order_is_decided_in_this_method": false, "net_moment_μB_per_formula_unit": 2.0, "dimensions_of_bonding": 3, "is_polar": true, "nearest_neighbours_Å": {"V–O": 1.63, "Ga–O": 1.87, "Cu–O": 1.91}, "neighbours": {"Cu1": "5 O at 1.96 to 2.14 Å [distorted CuO₅ trigonal bipyramid]", "Cu2": "5 O (4 at 1.92 to 1.99 and 1 at 2.33 Å)", "Cu3": "5 O at 1.91 to 2.16 Å [distorted CuO₅ trigonal bipyramid]", "Ga": "5 O at 1.87 to 1.96 Å [GaO₅ trigonal bipyramid]", "V1, V2, V3 and V4": "4 O at 1.63 to 1.79 Å [VO₄ tetrahedron]", "O1, O3 and O10": "1 V at 1.63 to 1.66 Å and 1 Cu at 1.92 to 1.96 Å (V–O–Cu 139 to 158°)", "O2, O9, O12 and O14": "1 V at 1.72 to 1.76 Å, 1 Ga at 1.89 to 1.96 Å and 1 Cu at 2.05 to 2.14 Å", "O4 and O7": "2 V at 1.75 to 1.79 Å (140 to 158° apart)", "O5, O6 and O13": "1 V at 1.70 to 1.75 Å and 2 Cu at 1.93 to 2.16 Å", "O8": "1 V at 1.69 Å and 1 Ga at 1.87 Å (V–O–Ga 149°)", "O11": "1 V at 1.69 Å and 2 Cu at 1.91 and 2.33 Å"}, "shortest_distances_of_other_pairs_Å": {"Cu–Cu": 3.01, "Cu–Ga": 3.03, "Cu–V": 3.24, "Ga–V": 3.28, "V–V": 3.33}, "lowest_mixture_of_other_formulas": [{"formula": "Cu2V2O7", "space_group": "C2/c", "share_of_atoms": 0.75, "formation_energy_eV_per_atom": -1.791, "structure_is_from": "the Materials Project"}, {"formula": "VO2", "space_group": "P2_1/c", "share_of_atoms": 0.136, "formation_energy_eV_per_atom": -2.465, "structure_is_from": "our own calculations"}, {"formula": "Ga2O3", "space_group": "C2/m", "share_of_atoms": 0.114, "formation_energy_eV_per_atom": -2.176, "structure_is_from": "the Materials Project"}], "energy_above_that_mixture_meV_per_atom": 9}, "structure": {"cell": {"a": 5.465, "b": 5.602, "c": 10.056, "alpha": 104.86, "beta": 102.89, "gamma": 94.57}, "sites": [["Cu", "1a", 0, 0, 0], ["Cu", "1a", 0.1712, 0.8856, 0.5114], ["Cu", "1a", 0.644, 0.6426, 0.5428], ["Ga", "1a", 0.8045, 0.4989, 0.0418], ["V", "1a", 0.3949, 0.7746, 0.2267], ["V", "1a", 0.3991, 0.7343, 0.8141], ["V", "1a", 0.8585, 0.2508, 0.3097], ["V", "1a", 0.8992, 0.2538, 0.728], ["O", "1a", 0.0532, 0.087, 0.388], ["O", "1a", 0.095, 0.7462, 0.1186], ["O", "1a", 0.2785, 0.9586, 0.9056], ["O", "1a", 0.1888, 0.4516, 0.7735], ["O", "1a", 0.3862, 0.7317, 0.3874], ["O", "1a", 0.4233, 0.7941, 0.6548], ["O", "1a", 0.546, 0.0778, 0.255], ["O", "1a", 0.556, 0.5651, 0.1427], ["O", "1a", 0.6858, 0.7049, 0.9183], ["O", "1a", 0.6772, 0.3694, 0.6318], ["O", "1a", 0.8644, 0.5332, 0.4237], ["O", "1a", 0.8234, 0.2352, 0.8862], ["O", "1a", 0.9332, 0.9668, 0.6293], ["O", "1a", 0.9441, 0.2862, 0.159]], "relaxed_in": "r²SCAN+U (U = 3 eV on Cu and 1 eV on V)", "before_relaxation": {"source": "a guess, made by putting other elements into another crystal's structure, and relaxing or resizing it with learned potentials", "space_group": "P1", "cell": {"a": 5.536, "b": 5.591, "c": 10.075, "alpha": 104.19, "beta": 103.16, "gamma": 92.36}, "sites": [["Cu", "1a", 0, 0, 0], ["Cu", "1a", 0.1571, 0.8702, 0.5054], ["Cu", "1a", 0.6347, 0.6359, 0.5344], ["Ga", "1a", 0.8079, 0.504, 0.0402], ["V", "1a", 0.3899, 0.7779, 0.2238], ["V", "1a", 0.3916, 0.6939, 0.8032], ["V", "1a", 0.8374, 0.2392, 0.3034], ["V", "1a", 0.9308, 0.2425, 0.7275], ["O", "1a", 0.0295, 0.0644, 0.3816], ["O", "1a", 0.0877, 0.7464, 0.1149], ["O", "1a", 0.2254, 0.8925, 0.8859], ["O", "1a", 0.2406, 0.3882, 0.7625], ["O", "1a", 0.3818, 0.7233, 0.3825], ["O", "1a", 0.401, 0.7704, 0.6468], ["O", "1a", 0.5236, 0.0822, 0.2542], ["O", "1a", 0.5596, 0.57, 0.1405], ["O", "1a", 0.6839, 0.7103, 0.9162], ["O", "1a", 0.7296, 0.4042, 0.6473], ["O", "1a", 0.8566, 0.5219, 0.4144], ["O", "1a", 0.8619, 0.2402, 0.8925], ["O", "1a", 0.9128, 0.9532, 0.6185], ["O", "1a", 0.9263, 0.2656, 0.1494]]}}, "notes_on_the_results": {"notes": ["The crystal's relaxation moved far from the starting structure.", "Through its 5 O, Cu1 shares edges with 2 Ga, and corners with 5 V. Through their 5 O, Cu2 and Cu3 each share edges with 2 Cu, and corners with 5 V. Through its 5 O, Ga shares edges with 2 Cu, and corners with 5 V. Through its 4 O, V1 shares corners with 3 Cu, 2 Ga and 1 V (V–O–V 140°). Through their 4 O, V2 to V4 each share corners with 4 Cu, 1 Ga and 1 V (V–O–V 140 to 158°).", "The magnetic order is undecided, since the lowest states are too close to rank with confidence.", "The gap depends on the order: in r²SCAN+U and on the same k-points, another state, with opposed spins and no net moment, has a gap that is 0.19 eV wider.", "Occupations of the d shells' natural orbitals, out of 1 for each spin, with U = 3 eV on Cu and 1 eV on V: Cu1, majority 0.99 × 2, 0.98 × 2, 0.97 and minority 0.99 × 2, 0.98, 0.97, 0.82; Cu2, majority 0.99 × 4, 0.98 and minority 0.99 × 3, 0.98, 0.35; Cu3, majority 0.99 × 4, 0.98 and minority 0.99 × 4, 0.31; V1, majority 0.36, 0.33, 0.32, 0.31, 0.29 and minority 0.35, 0.34, 0.32, 0.29, 0.28. Other sites are left out.", "The electrons with a U may settle in several states, and this is the lowest that a search found in this cell.", "The band gap is indirect, from a point near k = (−0.52, 0.25, 0.33) to the zone-boundary point k = (0, 0, 0.5). Both edges of the gap belong to the minority spin. The least direct gap within one spin lies at the zone-boundary point k = (0, 0, 0.5). Here k is in the reciprocal axes of the conventional cell."]}, "run_times": {"relaxation_and_ground_state": ["The learned potential PET-OMat, first guess at the structure, which DFT may not use (22 atoms): 14 s on 4 vCPUs (AMD EPYC).", "r²SCAN+U single point, 35 runs: from 13 s (22 atoms, 24 k-points, spin-polarised, light settings) to 3.5 min (88 atoms, 24 k-points, spin-polarised, light settings) on 16 vCPUs (AMD EPYC), summing to 47 min.", "r²SCAN+U search for the lowest filling of the orbitals, 2 runs (22 atoms, 12 k-points, spin-polarised, light settings): 35 s to 3.2 min each on 4 vCPUs (AMD EPYC).", "r²SCAN+U relaxation, 4 runs (spin-polarised): from 1.8 min (44 atoms, 32 k-points, 7 steps) to 5.0 min (22 atoms, 144 k-points, 15 steps) on 16 vCPUs (AMD EPYC), summing to 12 min.", "r²SCAN+U single point with band energies, 2 runs (22 atoms, 192 k-points, spin-polarised): 89 s (bands at 54 k-points) and 2.5 min (bands at 275 k-points) on 16 vCPUs (AMD EPYC).", "Together these used 17 vCPU-hours."]}}